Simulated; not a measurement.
{"formula": "Au4GaSnSb2", "space_group": "I4/mmm", "property": "Bader charges", "method": {"name": "r²SCAN, with Bader's analysis of the density", "program": "our DFT code", "known_error": "In our tests on over 100 crystals, our DFT code's and VASP's mean charges of an element differed by 0.01 e in the median, and by about 0.3 e at most, in perchlorates, where our DFT code's match a calculation with all the electrons."}, "notes": ["Sites are numbered by element in the order of the structure's list, and are given only where an element's atoms differ by 0.05 e or more.", "A Bader charge is not an oxidation state: in a salt it's usually smaller, and in an alloy it also counts how the atoms share the space.", "Our own script averages the atoms' charges, and gives any maximum of the density on a bond between two like atoms of a non-metal or metalloid to those atoms.", "Electrons between the atoms, as in an electride, count as an atom's unless the density has a maximum there.", "The values leave out spin–orbit coupling."], "structure": {"cell": {"a": 5.618, "c": 11.299}, "sites": [["Au", "4c", 0, 0.5, 0], ["Au", "4e", 0, 0, 0.2373], ["Ga", "2a", 0, 0, 0], ["Sn", "2b", 0, 0, 0.5], ["Sb", "4d", 0, 0.5, 0.25]], "relaxed_in": "r²SCAN", "starting_structure": "a calculated one from the Alexandria database"}, "values": {"mean_charges_e": {"Au": -0.64, "Ga": 0.63, "Sn": 0.76, "Sb": 0.58}, "charges_of_unlike_sites_e": {"Au1": -0.67, "Au2": -0.61}, "mean_basin_volumes_Å3": {"Au": 24.5, "Ga": 15.9, "Sn": 20.8, "Sb": 21.8}}, "ground_state": {"method": "r²SCAN", "program": "our DFT code", "energy_above_hull_meV_per_atom": 59, "magnetic_order": "none"}, "notes_on_the_results": {"notes": ["The remaining notes are on the crystal's structure and ground state.", "The crystal's relaxation began in space group Fmmm with 8 atoms in the primitive cell, and ended within 0.03 Å of the higher symmetry of space group I4/mmm."]}, "run_times": {"this_property": ["Our DFT code, r²SCAN single point with Bader charges (8 atoms, 600 k-points): 35 s on 4 vCPUs (AMD EPYC)."]}}